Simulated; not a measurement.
{"formula": "KRhNp2S4", "space_group": "Cmcm", "property": "relaxed structure and formation energy", "method": {"name": "r²SCAN", "program": "dft", "known_error": "On compounds of Pa to Cm in our tests, with or without rVV10, it missed over 50 measured formation enthalpies by 0.07 to 0.08 eV per atom and 147 volumes by 2.2% on average."}, "notes": ["A learned potential took the relaxation's first steps, and DFT finished it. No distortion of lower symmetry was looked for, except any that an order of spins or orbitals brings, so the crystal may be unstable against one.", "The values with spin–orbit coupling rest on a further run, with no atom moved and the spins started along c. All the others leave it out. With Pa to Cm we haven't tested the coupling's effect on the formation energy against measurement, and it can differ much between functionals and between programs.", "The hull is built from a list of measured and predicted phases of these elements, in the same method. Most of those were relaxed by a learned potential and then loosely by DFT, which in a few left the potential's cell as it was.", "In our tests the cohesive energies of 22 transition metals missed by 0.4 eV per atom on average, and a compound carries its elements' errors in proportion.", "In our tests the cohesive energies of Th to Cm missed by up to 1 eV per atom.", "The states at the Fermi level are averaged over about 0.1 eV.", "A label such as S1 counts that element's sites, in the structure's order.", "The formation energy is relative to bcc K, fcc Rh, α-Np and orthorhombic S₈.", "Our list of phases has no other structure of this formula, so none was compared.", "A partly filled 5f shell has several states in r²SCAN, and a calculation can end in one that is up to 0.1 eV per atom above the lowest, with another gap and another ranking of the magnetic orders. In our tests, r²SCAN's volumes for metals with moments on uranium, plutonium or americium ran from 6% too small to 15% too large.", "The moments on neptunium are the spins alone, without the orbital moment, which opposes the spin and is usually as large or larger. The real moments on neptunium, and their order, may be quite different, and in many such metals they vanish.", "Neptunium has no stable isotope, so this crystal is radioactive.", "r²SCAN can give a metal moments that are too large, or that the real one lacks, and can choose the wrong order."], "caution": "Some of these results are doubtful; see the notes after them.", "structure": {"cell": {"a": 3.886, "b": 14.009, "c": 13.775}, "sites": [["K", "4c", 0, 0.1064, 0.25], ["Rh", "4c", 0, 0.8387, 0.25], ["Np", "8f", 0, 0.3659, 0.0631], ["S", "4a", 0, 0, 0], ["S", "4c", 0, 0.4304, 0.25], ["S", "8f", 0, 0.2673, 0.6103]], "relaxed_in": "r²SCAN", "before_relaxation": {"source": "a calculated one from the Alexandria database", "left_out_as_compressed": true, "compared_with": "the relaxed cell, which is over 3% larger"}}, "values": {"formation_energy_eV_per_atom": -1.674, "energy_above_hull_meV_per_atom": 73, "cohesive_energy_eV_per_atom": 5.03, "band_gap_eV": 0.0, "states_at_fermi_level_per_eV_per_atom": 0.29, "unenhanced_sommerfeld_coefficient_mJ_per_K2_per_mol_of_atoms": 0.69, "density_g_per_cm3": 6.59, "volume_Å3_per_atom": 23.43, "magnetic_order": "antiferromagnetic", "kind_of_order_is_decided_in_this_method": false, "net_moment_μB_per_formula_unit": 0.0, "formation_energy_with_spin_orbit_eV_per_atom": -1.64, "band_gap_with_spin_orbit_eV": 0.0, "states_at_fermi_level_with_spin_orbit_per_eV_per_atom": 0.3, "dimensions_of_bonding": 3, "is_polar": false, "nearest_neighbours_Å": {"Rh–S": 2.33, "Np–S": 2.73, "K–S": 3.14}, "neighbours": {"K": "8 S (2 at 3.14, 4 at 3.26 and 2 at 3.75 Å) and 3 Rh (1 at 3.75 and 2 at 3.79 Å)", "Rh": "4 S (2 at 2.33 and 2 at 2.43 Å) and 4 Np at 3.25 Å [RhS₄ tetrahedron, angles 105 to 113°]", "Np": "6 S at 2.73 to 2.84 Å and 2 Rh at 3.25 Å [NpS₆ octahedron, angles 82 to 94°]", "S1": "4 Np at 2.84 Å and 2 K at 3.75 Å", "S2": "2 Rh at 2.33 Å (113° apart), 2 Np at 2.73 Å and 2 K at 3.14 Å", "S3": "1 Rh at 2.43 Å, 3 Np (1 at 2.76 and 2 at 2.77 Å) and 2 K at 3.26 Å"}, "shortest_distances_of_other_pairs_Å": {"K–K": 3.89, "Rh–Rh": 3.89, "Np–Np": 3.89}, "lowest_mixture_of_other_formulas": [{"formula": "KNpS2", "space_group": "R-3m", "share_of_atoms": 0.5, "formation_energy_eV_per_atom": -1.984, "structure_is_from": "Alexandria"}, {"formula": "Np2S3", "space_group": "Pnma", "share_of_atoms": 0.312, "formation_energy_eV_per_atom": -2.181, "structure_is_from": "the Materials Project"}, {"formula": "Rh17S15", "space_group": "Pm-3m", "share_of_atoms": 0.133, "formation_energy_eV_per_atom": -0.553, "structure_is_from": "the Materials Project"}, {"formula": "Rh", "share_of_atoms": 0.054}], "energy_above_that_mixture_meV_per_atom": 73}, "notes_on_the_results": {"notes": ["Through its 4 S, Rh shares edges with 4 Np, and corners with 2 Rh (Rh–S–Rh 113°) and 2 Np. Through its 6 S, Np shares edges with 2 Rh and 5 Np, and corners with 1 Rh and 3 Np (Np–S–Np 141 to 180°). That count leaves out K.", "The magnetic order is undecided, since the lowest states are too close to rank with confidence.", "Its electrons could fill whole bands, but these overlap the next by at least 0.90 eV. DFT can miss strong correlation in the 5f bands of neptunium, so the real states at the Fermi level may be quite different."]}, "run_times": {"relaxation_and_ground_state": ["The learned potential PET-OMat, first guess at the structure, which DFT may not use (16 atoms): 9 s on 4 vCPUs (AMD EPYC).", "r²SCAN single point (16 atoms, 24 k-points, spin-polarised): 3.0 min on 4 vCPUs (Intel Xeon).", "r²SCAN single point, 16 runs (spin-polarised): from 41 s (16 atoms, 96 k-points, light settings) to 34 min (64 atoms, 24 k-points, light settings) on 16 vCPUs, summing to 2.3 h.", "r²SCAN relaxation, 3 runs (spin-polarised): from 6.1 min (16 atoms, 324 k-points, 4 steps) to 11 min (32 atoms, 48 k-points, 6 steps) on 16 vCPUs (Intel Xeon), summing to 24 min.", "r²SCAN relaxation (32 atoms, 48 k-points, spin-polarised, 5 steps): 31 min on 32 vCPUs (Intel Xeon).", "r²SCAN single point, with its SCF unconverged, 2 runs (spin-polarised): 7.5 min (64 atoms, 24 k-points, light settings) and 9.3 min (32 atoms, 162 k-points) on 16 vCPUs (Intel Xeon).", "r²SCAN relaxation, with its SCF unconverged (32 atoms, 48 k-points, spin-polarised): 7.2 min on 16 vCPUs (Intel Xeon).", "r²SCAN single point with band energies, with its SCF unconverged (32 atoms, 162 k-points, bands at 78 k-points, spin-polarised): 9.7 min on 16 vCPUs (Intel Xeon).", "r²SCAN single point with band energies (32 atoms, 162 k-points, bands at 78 k-points, spin-polarised): 13 min on 32 vCPUs (Intel Xeon).", "r²SCAN single point with density of states (32 atoms, 32 k-points, 256-point k-mesh for the density of states, spin-polarised): 15 min on 16 vCPUs (Intel Xeon).", "r²SCAN+SOC single point with density of states, with its SCF unconverged (32 atoms, 32 k-points, 256-point k-mesh for the density of states): 59 min on 16 vCPUs (Intel Xeon).", "r²SCAN+SOC single point with density of states (32 atoms, 32 k-points, 256-point k-mesh for the density of states): 67 min on 32 vCPUs (Intel Xeon).", "Together these used 132 vCPU-hours."]}}